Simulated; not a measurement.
{"material": "amorphous Hf₃₃Al₂₅La₂₃Ti₁₉ oxide", "nominal_atomic_percent": {"Al": 9.06, "Hf": 11.96, "La": 8.33, "O": 63.77, "Ti": 6.88}, "how_its_cells_were_made": "The learned potential PET-MAD-S 1.6 cooled 6 melts of about 101 atoms (starting temperature 4100 to 4500 K) at 91 to 98 K/ps, with its pressure corrected to DFT's, to 45% of their starting temperature, and then to 300 K in a few ps. VASP, in r²SCAN+rVV10 without spin, then relaxed each glass's atoms and volume at 0 K. Springs kept the hot anions from pairing. So fast a quench leaves more disorder than a real glass has, and the composition may really crystallise or unmix.", "cells": 6, "density": {"method": "The volume that VASP's r²SCAN+rVV10 gave after the learned potential's quench.", "known_error": "It was 4% from the measured density (root mean square) in 45 oxide glasses and dense films.", "g_per_cm3": 6.26}, "thermal_conductivity": {"method": "Calculated by the harmonic theory of Allen and Feldman, in r²SCAN+rVV10 without spin, by our plane-wave PAW DFT code. That relaxed each cell's atoms again at its volume, to 0.003 eV/Å, and found its force constants by perturbation theory, at 500 eV and Γ. They were interpolated to 4×4×4 wavevectors, with the long-ranged forces of the Born charges. A mode's diffusivity sums its couplings to the others by the heat flux, and we gave that sum's delta function a Gaussian's standard deviation of 1.1 to 1.2 meV, which is four spacings of the lower half of the modes. The modes have Bose–Einstein statistics, and the structure is frozen at every temperature. Anharmonicity, the long free paths of sound waves, any electrons' heat and a film's interfaces are left out.", "known_error": "It usually reads low, and it failed its check on films. For about 55 bulk oxide glasses at room temperature, it gave a median 0.8 of the measured value, and 0.65 to 1.1 for eight in ten. About a quarter of those were measured as diffusivities, which we multiplied by our own heat capacities. For 19 oxide and nitride films the median was 0.8 too, but that range was 0.5 to 1.6, and it predicted the changes between one laboratory's films no better than assuming none. In–Zn and In–Ga–Zn oxides read 0.45 to 0.75, and no oxide of Hf or Zr could be checked. Other temperatures are nearly unchecked, and the cold values can be much lower still, as Si₃N₄'s was at 100 K.", "numerical_tests": "In tests on three to fourteen oxide cells each, other k-points, a higher cutoff or HSE06 moved the value at 300 K by under 2%. Twice the atoms moved Al₂O₃'s by 2%, and SiO₂'s by −1 ± 8%. VASP's force constants, with our own sum, agreed within 3% in two cells.", "at_300_k_w_per_m_k": 0.799, "its_standard_error_over_the_cells": 0.01, "by_cell_at_300_k_w_per_m_k": {"1": 0.816, "2": 0.838, "3": 0.812, "4": 0.766, "5": 0.749, "6": 0.817}, "thermal_diffusivity_at_300_k_mm2_per_s": 0.336, "by_temperature_w_per_m_k": {"100 K": 0.376, "150 K": 0.531, "200 K": 0.649, "250 K": 0.736, "300 K": 0.799, "400 K": 0.879, "500 K": 0.925, "600 K": 0.952}}, "minimum_thermal_conductivity": {"method": "Cahill and Pohl's formula, for comparison, with the speeds of sound from Voigt's averages of VASP's r²SCAN+rVV10 elastic constants. For those a learned potential proposed how the ions follow a strain.", "known_error": "For about 75 oxides and nitrides, the value at 300 K was a median 1.0 times the measured one, and 0.7 to 1.6 for eight in ten. Such cells' Young's moduli average about a fifth under the measured ones, so the speeds are probably a tenth low.", "longitudinal_and_transverse_speeds_km_per_s": [5.05, 2.61], "at_300_k_w_per_m_k": 0.93, "at_high_temperature_w_per_m_k": 1.0}, "thermodynamics": {"method": "Our harmonic sums over the same r²SCAN+rVV10 modes of our DFT code, at constant volume.", "known_error": "They weren't checked against measurements. They leave out anharmonicity, expansion, the glass transition and the configurational entropy.", "heat_capacity_j_per_g_k": {"100 K": 0.155, "150 K": 0.234, "200 K": 0.297, "250 K": 0.344, "300 K": 0.38, "400 K": 0.425, "500 K": 0.452, "600 K": 0.468}, "vibrational_entropy_at_300_k_j_per_k_and_mole_of_atoms": 19.5, "zero_point_energy_mev_per_atom": 70.7}, "vibrations": {"method": "Our sums over the same harmonic r²SCAN+rVV10 modes and Allen–Feldman diffusivities of our DFT code, with the cells pooled. A participation ratio is 1 where all atoms share a mode's energy equally.", "known_error": "They weren't checked against measurements. In four cells of various glasses, VASP's wavenumbers agreed within about 5 cm⁻¹ (root mean square). So small a cell describes the lowest band poorly, and overstates a localised mode's participation ratio.", "columns": ["per cent of the modes", "their mean diffusivity in mm²/s", "per cent of the conductivity at 300 K", "their mean participation ratio at Γ", "per cent of the infrared intensity at Γ, by the Born charges of every cell"], "by_wavenumber_per_cm": {"0 to 50": [1.8, 0.828, 5.9, 0.14, 0.3], "50 to 100": [7.6, 0.467, 14.1, 0.2, 1.0], "100 to 150": [9.0, 0.367, 12.9, 0.25, 2.0], "150 to 200": [8.3, 0.311, 9.8, 0.37, 4.0], "200 to 250": [7.8, 0.295, 8.3, 0.41, 6.6], "250 to 300": [7.7, 0.303, 8.1, 0.41, 8.2], "300 to 350": [7.6, 0.319, 8.0, 0.4, 8.1], "350 to 400": [7.2, 0.329, 7.3, 0.38, 9.5], "400 to 450": [6.8, 0.305, 6.0, 0.37, 8.8], "450 to 500": [6.4, 0.295, 5.0, 0.33, 9.4], "500 to 550": [5.9, 0.283, 4.0, 0.29, 10.8], "550 to 600": [4.7, 0.297, 3.1, 0.3, 7.0], "600 to 650": [4.0, 0.29, 2.3, 0.27, 5.5], "650 to 700": [3.8, 0.276, 1.8, 0.25, 5.3], "700 to 750": [3.6, 0.267, 1.5, 0.24, 4.7], "750 to 800": [3.1, 0.223, 1.0, 0.16, 3.1], "800 to 850": [2.4, 0.188, 0.6, 0.14, 2.6], "850 to 900": [1.7, 0.143, 0.3, 0.08, 2.0], "900 to 950": [0.6, 0.061, 0.0, 0.05, 1.0], "950 to 1000": [0.1, 0.036, 0.0, null, 0.0]}}, "dielectric_response": {"method": "Perturbation theory in r²SCAN+rVV10 by our DFT code, on a shifted 2×2×2 mesh, with the ions' part from the harmonic modes at Γ. One soft mode can dominate that part in a cell, so these are medians over every cell.", "known_error": "These weren't themselves checked against measurements. In 356 oxide cells both constants were a median 2% above those of a method in VASP, whose static constant erred by about 25% against measured oxides. That one was 1.6 to 1.8 times too high for five of nine films with much La or Zr, and only 0.4 to 0.6 of the four highest measured constants, those of Nb₂O₅, SrTa₂O₆, LaLuO₃ and a bismuth borate.", "electronic_dielectric_constant": 4.06, "static_dielectric_constant": 18.6, "mean_born_charges_e": {"Al": 2.92, "Hf": 4.87, "La": 4.2, "O": -2.34, "Ti": 4.38}}, "run_times": ["r²SCAN+rVV10 relaxation, perturbation theory with a field and Allen–Feldman sums in our DFT code, 6 runs (97 to 102 atoms): 572 to 753 s each on 16 vCPUs (AMD EPYC)."]}